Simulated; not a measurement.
{"title": "Dissociative adsorption, on bare Cu(111): MoF₆ dissociates at its bond to F", "sort": "dissociative adsorption", "process": "Steps of this sort occur in chemical vapour and atomic layer deposition. These molecules and this surface are one of many combinations that were calculated for comparison, and need not be a working process.", "equation": "MoF₆ → MoF₅* + F*", "notation": "A star marks what is bound to the surface.", "surface": "bare Cu(111)", "molecules": ["MoF₆, molybdenum hexafluoride"], "series": [{"series": "on several surfaces: MoF₆ dissociates at its bond to F", "what_changes": "the surface", "here": "bare Cu(111)"}, {"series": "on bare Cu(111): MF₆ dissociates at its bond to F", "what_changes": "the central atom M", "here": "Mo"}, {"series": "on bare Cu(111): MoL₆ dissociates at its bond to L", "what_changes": "the ligand L", "here": "F"}], "method": {"slab": "The slab was cut from the bulk crystal, with 4 atomic layers. The lowest 2 are held at the bulk's places. The cell has r²SCAN+rVV10's own lattice constants. For this record DFT relaxed all but the 32 held atoms of the slab's 64 (Cu₆₄), in a periodic cell of 10.07 by 10.07 Å at 120° (0.88 nm²) that is 22.5 Å high.", "dft": "Plane-wave PAW DFT in our DFT code, with a cutoff of 570 eV (around which the plane waves fade out), a 4×4 mesh of k-points shifted from Γ by 0.5 and 0.5 of a step, Gaussian smearing of 0.2 eV and a dipole correction. Each gas is one molecule in a box, at the same cutoff. Structures were converged on r²SCAN+rVV10's own forces, to 0.03 eV/Å unless a doubt says otherwise, by our optimiser, in which a learned potential only chooses the next point. Each energy is then a single point with a search for lower electronic states, magnetic ones included. The values in rev-vdW-DF2 and RPBE are such single points on r²SCAN+rVV10's structures, and not those methods' own minima or saddles. RPBE has no dispersion term, so can put a state that dispersion binds, as it does a large adsorbed molecule, far too high.", "search": "Paths were searched with the potential PET-MAD (PET-MAD-S 1.6, learned from r²SCAN without spin), with D3(BJ) added. From 6 choices of reacting atoms it relaxed 288 poses with the bonds half made, tried to climb from 37 of them to saddles, and drove the bonds from 20 other starts, and found 24 paths, repeats included. The choices were of these sorts: over one Cu atom; with the molecule's Mo brought to a Cu atom bonded to nine Cu, and its F to a Cu atom bonded to nine Cu; with only the ligand brought to a Cu atom bonded to nine Cu. A second learned potential made 172 further searches for saddles and relaxed 200 poses of the adsorbed gas. 4 of the lowest paths were then tried in DFT. The record gives one that runs downhill from the gas if there is one, and otherwise the lowest, preferring those without side reactions. Each saddle has a negative curvature in DFT, and was followed down on both sides. A lower path, or another reaction altogether, may exist. Any barrier between the gas and the path's start wasn't searched for in DFT.", "zero_point_terms": "They are harmonic, from the vibrations of 9 atoms at and around the reacting bonds, with all the others held. Each is for r²SCAN+rVV10's own states, and needn't suit a method whose value is between others.", "warnings": "The optimiser's points go through the program's interface for dynamics, which can warn of a trajectory's energy whenever the search jumps to an unrelated structure. A real change of electronic state at a given structure shows against its single point, and is then listed as a doubt."}, "known_errors": ["This sort of step missed our check against measurements. Against 10 barriers from the gas to the dissociation of H₂, CH₄ and NH₃ on elemental metals, derived from experiments, r²SCAN+rVV10 was off by 0.34 eV on average (55% of their mean size), and too low in 9. Of 24 differences over 0.3 eV between those cases, r²SCAN+rVV10 had the right sign in 24, and was off by 0.26 eV (35%) on average. Most of the references are for a rigid face, where ours relaxes. That of H₂ on Ru is on the way in from the gas, where ours is a later saddle. No precursor was checked.", "In 97 random steps of this kind, searched with one potential, a second search with twice the tries found a path more than 0.1 eV lower, or one with no barrier, in 16, where barriers averaged 0.9 eV. Three slower ones hadn't ended, and neither search can find a mechanism that wasn't among its routes.", "On our structures, mostly of non-metals, VASP's single points repeated 133 of r²SCAN+rVV10's barriers to 0.008 eV on average (1% of their mean size), and 159 reaction energies to 0.012 eV (1%). A finer k-mesh moved such values by under 0.01 eV on average (under 1%), and by 0.17 eV at most.", "Energies are electronic ones, extrapolated to no smearing, with no zero-point, thermal or entropy terms and no spin–orbit coupling. They hold for this slab and coverage, and the slab's size wasn't varied for this case."], "doubts": ["Some of these results are doubtful; see the notes after them."], "reacting_bonds": {"site_and_mechanism": "with the molecule's Mo brought to a Cu atom bonded to nine Cu, and its F to a Cu atom bonded to nine Cu", "bonds_to_break": ["Mo65–F67"], "pairs_that_the_search_drew_together": ["Mo65–Cu60", "F67–Cu59"]}, "outcome": "One saddle was found on the path.", "values": [{"quantity": "barrier", "definition": "The energy of the saddle less that of the adsorbed complex. The path itself starts 0.75 eV above the latter, and no barrier between those two was calculated.", "eV": {"r²SCAN+rVV10": 0.81, "rev-vdW-DF2": 1.19, "RPBE": 1.74}, "agreement": "The slab's 2 methods with dispersion span 0.38 eV, or 47% of r²SCAN+rVV10's value.", "zero_point_term_to_add_eV": {"r²SCAN+rVV10": -0.02}}, {"quantity": "saddle's energy from the gas", "definition": "The energy of the saddle less that of the reactants apart. It's negative where the saddle lies below the gas's level.", "eV": {"r²SCAN+rVV10": -0.74, "rev-vdW-DF2": 0.37, "RPBE": 1.76}, "agreement": "The slab's 2 methods with dispersion disagree on the sign, and span 1.11 eV, or 150% of r²SCAN+rVV10's value. RPBE, without dispersion, has the opposite sign to r²SCAN+rVV10.", "zero_point_term_to_add_eV": {"r²SCAN+rVV10": -0.05}}, {"quantity": "reverse barrier", "definition": "The energy of the saddle less that of the path's end.", "eV": {"r²SCAN+rVV10": 0.14, "rev-vdW-DF2": 0.12, "RPBE": 0.21}, "agreement": "The slab's 2 methods with dispersion span 0.02 eV, or 14% of r²SCAN+rVV10's value.", "zero_point_term_to_add_eV": {"r²SCAN+rVV10": 0.01}}, {"quantity": "adsorption energy", "definition": "The energy of the adsorbed complex less that of the reactants apart. It's negative where the gas binds, before it reacts. Only places near the reacting sites were searched.", "eV": {"r²SCAN+rVV10": -1.55, "rev-vdW-DF2": -0.82, "RPBE": 0.02}, "agreement": "The slab's 2 methods with dispersion agree on the sign, and span 0.73 eV, or 47% of r²SCAN+rVV10's value.", "zero_point_term_to_add_eV": {"r²SCAN+rVV10": -0.03}}, {"quantity": "reaction energy", "definition": "The energy of the path's end less that of the reactants apart. It's negative where the step releases energy. The product is the minimum in which this path ends, and may not be the lowest.", "eV": {"r²SCAN+rVV10": -0.88, "rev-vdW-DF2": 0.25, "RPBE": 1.55}, "agreement": "The slab's 2 methods with dispersion disagree on the sign, and span 1.13 eV, or 128% of r²SCAN+rVV10's value. RPBE, without dispersion, has the opposite sign to r²SCAN+rVV10.", "zero_point_term_to_add_eV": {"r²SCAN+rVV10": -0.06}}], "rate_constants": {"about": "log₁₀ of rates in s⁻¹ over one saddle at one site, by harmonic transition-state theory. Each takes its method's energies, and r²SCAN+rVV10's quantum vibrations of the atoms that the zero-point terms cover, with those under 50 cm⁻¹ raised to that. The spread is that of the methods with dispersion. It isn't the whole error, since tunnelling, other paths, anharmonic motion and the other atoms' entropy are left out. None is given where a barrier is too low for the theory, or from a molecule that the method binds by under 3kT. They haven't been checked against measurements, and aren't rates of growth or etching.", "tables": [{"of": "From the gas over the saddle. It's for a free site and an ideal gas at 1 Torr, and holds while adsorbed molecules mostly desorb again. None is given where they would mostly fill the site.", "rates": [{"celsius": 100, "log10_per_second": {"r²SCAN+rVV10": null, "rev-vdW-DF2": -4.0, "RPBE": -22.8}}, {"celsius": 200, "log10_per_second": {"r²SCAN+rVV10": null, "rev-vdW-DF2": -2.9, "RPBE": -17.7}}, {"celsius": 300, "log10_per_second": {"r²SCAN+rVV10": null, "rev-vdW-DF2": -2.1, "RPBE": -14.3}}, {"celsius": 400, "log10_per_second": {"r²SCAN+rVV10": null, "rev-vdW-DF2": -1.5, "RPBE": -11.9}}]}, {"of": "From the adsorbed complex over the saddle. The molecule can desorb instead, so this doesn't rank gases by how readily they react.", "rates": [{"celsius": 100, "log10_per_second": {"r²SCAN+rVV10": 1.2, "rev-vdW-DF2": -4.0, "RPBE": null}, "spread_in_decades": 5.2}, {"celsius": 200, "log10_per_second": {"r²SCAN+rVV10": 3.4, "rev-vdW-DF2": -0.6, "RPBE": null}, "spread_in_decades": 4.0}, {"celsius": 300, "log10_per_second": {"r²SCAN+rVV10": 4.9, "rev-vdW-DF2": 1.6, "RPBE": null}, "spread_in_decades": 3.3}, {"celsius": 400, "log10_per_second": {"r²SCAN+rVV10": 6.0, "rev-vdW-DF2": 3.1, "RPBE": null}, "spread_in_decades": 2.9}]}, {"of": "Backwards from the path's end over the saddle.", "rates": [{"celsius": 100, "log10_per_second": {"r²SCAN+rVV10": 9.8, "rev-vdW-DF2": 10.2, "RPBE": 8.9}, "spread_in_decades": 0.4}, {"celsius": 200, "log10_per_second": {"r²SCAN+rVV10": 10.3, "rev-vdW-DF2": 10.5, "RPBE": 9.5}, "spread_in_decades": 0.2}, {"celsius": 300, "log10_per_second": {"r²SCAN+rVV10": 10.5, "rev-vdW-DF2": 10.8, "RPBE": 9.9}, "spread_in_decades": 0.3}, {"celsius": 400, "log10_per_second": {"r²SCAN+rVV10": 10.7, "rev-vdW-DF2": 10.9, "RPBE": 10.2}, "spread_in_decades": 0.2}]}]}, "notes": ["A separate search over sites and conformers found no product of this equation alone that lies more than 0.05 eV below this path's."], "states": {"about": "All of these are r²SCAN+rVV10's, unless a key names another method. An atom's number is its place in the cell, and a bonded neighbour is any atom within about 1.3 times the sum of the covalent radii, which at a saddle can be a mere contact. Energies count from the surface before the step, with any arriving gas far away. An imaginary wavenumber is from DFT's curvature along a direction that the optimiser's model gave, so its size is a lower limit. Atoms' moments are Hirshfeld's. Where a molecule has no bound empty level, its LUMO is a state of its box. A d band's centre is taken from 10 eV below the Fermi level to 5 eV above. The dipole is the whole cell's, and is positive where its positive end is on top.", "in_order": [{"state": "the surface before the step", "is": "a minimum", "bonded_neighbours_Å": {"Cu59": "9 Cu at 2.50 to 2.52", "Cu60": "9 Cu at 2.50 to 2.52"}, "bader_charges_e": {"Cu59": -0.03, "Cu60": -0.03}, "work_function_eV": 4.93, "d_band_centres_from_the_fermi_level_eV": {"Cu59": -2.64, "Cu60": -2.64}, "dipole_e_Å": 0.0}, {"state": "the arriving gas", "is": "a molecule of MoF₆", "lengths_Å": {"Mo65–F67": 1.83}, "bonded_neighbours_Å": {"Mo65": "F70 1.83, F71 1.83, F67 1.83, F69 1.83, F68 1.83, F66 1.83", "F67": "Mo65 1.83"}, "bader_charges_e": {"Mo65": 3.25, "F67": -0.54}, "homo_lumo_gap_eV": {"r²SCAN+rVV10": 4.87}}, {"state": "the adsorbed complex", "is": "a minimum off the path, the lowest that was found with the gas whole, which may lie at another site", "energy_eV": -1.55, "lengths_Å": {"Mo65–F67": 1.98, "F67–Cu60": 2.04, "F70–Cu61": 2.07}, "bonded_neighbours_Å": {"Cu60": "F67 2.04, 9 Cu at 2.51 to 2.57", "Cu61": "F70 2.07, 9 Cu at 2.51 to 2.58", "Mo65": "F69 1.83, F71 1.83, F66 1.86, F70 1.96, F68 1.96, F67 1.98", "F67": "Mo65 1.98, Cu60 2.04", "F70": "Mo65 1.96, Cu61 2.07"}, "bader_charges_e": {"Cu60": 0.18, "Cu61": 0.18, "Mo65": 2.86, "F67": -0.71, "F70": -0.69, "sum over the atoms from the gas": -0.95}, "moments_muB": {"cell": 1.09, "Cu60": 0.0, "Cu61": 0.0, "Mo65": 0.88, "F67": 0.03, "F70": 0.02}, "work_function_eV": 5.93, "dipole_e_Å": -0.48, "other_bonds_since_the_reactants": "Cu57–F68, Cu60–F67 and Cu61–F70 formed"}, {"state": "the path's start", "is": "a minimum", "energy_eV": -0.8, "lengths_Å": {"Mo65–F67": 2.19, "Mo65–Cu60": 2.51, "F67–Cu59": 2.12}, "other_bonds_since_the_reactants": "Cu55–F70, Cu56–Mo65, Cu56–F71, Cu57–Mo65, Cu57–F66, Cu61–F69 and Cu64–F67 formed"}, {"state": "the saddle", "is": "a saddle", "energy_eV": -0.74, "lengths_Å": {"Mo65–F67": 2.71, "Mo65–Cu60": 2.54, "F67–Cu59": 1.99}, "imaginary_wavenumber_per_cm": 79, "bonded_neighbours_Å": {"Cu59": "F67 1.99, 9 Cu at 2.45 to 2.63", "Cu60": "9 Cu at 2.37 to 2.63, Mo65 2.54", "Mo65": "F68 1.85, F66 1.94, F71 1.94, F70 2.01, F69 2.01, Cu60 2.54, Cu56 2.96, Cu57 2.96", "F67": "Cu59 1.99, Cu64 1.99"}, "bader_charges_e": {"Cu59": 0.23, "Cu60": -0.05, "Mo65": 2.34, "F67": -0.71, "sum over the atoms from the gas": -1.61}, "moments_muB": {"cell": 1.68, "Cu59": 0.0, "Cu60": 0.07, "Mo65": 1.32, "F67": 0.02}, "work_function_eV": 6.02, "dipole_e_Å": -0.52, "other_bonds_since_the_reactants": "Cu55–F70, Cu56–Mo65, Cu56–F71, Cu57–Mo65, Cu57–F66, Cu61–F69 and Cu64–F67 formed"}, {"state": "the path's end", "is": "a minimum", "energy_eV": -0.88, "lengths_Å": {"Mo65–F67": 3.74, "Mo65–Cu60": 2.55, "F67–Cu59": 2.04}, "bonded_neighbours_Å": {"Cu59": "F67 2.04, 9 Cu at 2.49 to 2.60", "Cu60": "9 Cu at 2.38 to 2.58, Mo65 2.55", "Mo65": "F68 1.85, F66 1.94, F71 1.94, F69 2.04, F70 2.04, Cu60 2.55, Cu57 2.96, Cu56 2.96", "F67": "Cu59 2.04, Cu64 2.04, Cu63 2.06"}, "bader_charges_e": {"Cu59": 0.24, "Cu60": -0.11, "Mo65": 2.27, "F67": -0.7, "sum over the atoms from the gas": -1.74}, "moments_muB": {"cell": 1.87, "Cu59": 0.01, "Cu60": 0.06, "Mo65": 1.49, "F67": 0.0}, "work_function_eV": 5.96, "dipole_e_Å": -0.49, "other_bonds_since_the_reactants": "Cu55–F70, Cu56–Mo65, Cu56–F71, Cu57–Mo65, Cu57–F66, Cu61–F69, Cu63–F67 and Cu64–F67 formed"}]}, "structures": {"about": "Positions in Å of the reacting groups and the atoms that hold them, with the vacuum along +z. The slab is periodic in its plane, so two bonded atoms may be printed a cell apart. The minima and saddles are r²SCAN+rVV10's.", "the path's start": "Cu55 5.04 1.44 12.25; Cu56 3.73 3.65 12.19; Cu57 5.00 5.85 12.19; Cu59 7.57 1.41 12.16; Cu60 6.25 3.66 11.89; Cu61 7.57 5.82 12.25; Cu63 10.10 1.44 12.11; Cu64 8.86 3.64 12.16; Mo65 5.84 3.89 14.36; F66 5.06 5.68 14.30; F67 7.66 2.84 13.72; F68 6.60 3.46 15.99; F69 7.38 5.21 14.21; F70 5.47 1.90 14.21; F71 3.90 3.68 14.30", "the saddle": "Cu55 5.03 1.44 12.25; Cu56 3.73 3.65 12.17; Cu57 5.00 5.85 12.17; Cu59 7.57 1.38 12.16; Cu60 6.26 3.66 11.96; Cu61 7.56 5.82 12.25; Cu63 10.11 1.43 12.10; Cu64 8.88 3.66 12.16; Mo65 5.65 4.00 14.40; F66 4.91 5.80 14.31; F67 7.90 2.71 13.61; F68 6.48 3.53 15.98; F69 7.28 5.18 14.20; F70 5.45 2.01 14.20; F71 3.73 3.75 14.31", "the path's end": "Cu55 5.04 1.44 12.24; Cu56 3.74 3.64 12.17; Cu57 5.01 5.84 12.17; Cu59 7.53 1.42 12.15; Cu60 6.26 3.65 11.97; Cu61 7.57 5.82 12.24; Cu63 10.12 1.43 12.18; Cu64 8.84 3.67 12.15; Mo65 5.64 4.01 14.42; F66 4.97 5.83 14.32; F67 8.79 2.19 13.57; F68 6.50 3.51 15.98; F69 7.40 4.99 14.14; F70 5.67 2.00 14.14; F71 3.73 3.68 14.32"}, "notes_on_the_results": {"doubts": ["The path's start lies 0.75 eV above the adsorbed complex. No path up to it was converged, so a higher saddle may lie there. Or a much easier way may start from that complex."]}, "run_times": ["search for the step's paths with the learned potential PET-MAD and D3(BJ) (71 atoms): 4,260 s on 16 vCPUs (AMD EPYC).", "first guesses at the step's saddles with the learned potential PET-MAD and D3(BJ) (71 atoms): 324 s on 16 vCPUs (AMD EPYC).", "searches for saddles and their ends with a learned potential, and not DFT, 3 runs (71 atoms): 27 to 295 s each on one shared H100.", "turning groups about their bonds, with no energies: 1 s on 4 vCPUs (AMD EPYC).", "relaxations with a learned potential, and not DFT, 2 runs (71 atoms): 26 to 74 s each on one shared H100.", "checks of the proposed structures with the learned potential PET-MAD and D3(BJ), 2 runs (71 atoms): 16 to 150 s each on 8 vCPUs (AMD EPYC).", "r²SCAN+rVV10 relaxation in our DFT code, with the learned potential PET-MAD choosing the steps, 7 runs (64 to 71 atoms): 130 to 1,733 s each on 16 vCPUs (AMD EPYC, Intel Xeon).", "r²SCAN+rVV10 single point in our DFT code, with a search for lower electronic states, 9 runs (64 to 71 atoms): 923 to 4,396 s each on 16 vCPUs (AMD EPYC, Intel Xeon).", "r²SCAN+rVV10 relaxation of a molecule in our DFT code, with the learned potential PET-MAD choosing the steps (7 atoms): 20 s on 8 vCPUs (AMD EPYC).", "r²SCAN+rVV10 single point of a molecule in our DFT code, with a search for lower electronic states (7 atoms): 27 s on 8 vCPUs (AMD EPYC).", "r²SCAN+rVV10 search for saddles and their ends in our DFT code, with the learned potential PET-MAD choosing the steps (71 atoms): 32,166 s on 16 vCPUs (AMD EPYC).", "r²SCAN+rVV10 search for saddles and their ends in our DFT code, with the learned potential PET-MAD choosing the steps, 3 runs (71 atoms): 1,617 to 54,147 s each on 32 vCPUs (AMD EPYC, Intel Xeon).", "r²SCAN+rVV10 single point in our DFT code, with a search for lower electronic states, 10 runs (71 atoms): 301 to 1,572 s each on 32 vCPUs (AMD EPYC, Intel Xeon).", "a run of our DFT code that needed more memory (71 atoms): 1,384 s on 16 vCPUs (AMD EPYC).", "r²SCAN+rVV10 relaxation in our DFT code, with the learned potential PET-MAD choosing the steps, 6 runs (71 atoms): 549 to 2,633 s each on 32 vCPUs (AMD EPYC, Intel Xeon).", "search for the lowest product with the learned potential PET-MAD and D3(BJ) (71 atoms): 669 s on 16 vCPUs (AMD EPYC).", "rev-vdW-DF2 single point of a molecule in our DFT code, with a search for lower electronic states (7 atoms): 30 s on 8 vCPUs (AMD EPYC).", "RPBE single point of a molecule in our DFT code, with a search for lower electronic states (7 atoms): 18 s on 8 vCPUs (AMD EPYC).", "rev-vdW-DF2 single point in our DFT code, with a search for lower electronic states (64 atoms): 534 s on 16 vCPUs (AMD EPYC).", "RPBE single point in our DFT code, with a search for lower electronic states (64 atoms): 245 s on 16 vCPUs (AMD EPYC).", "rev-vdW-DF2 single points on 3 structures in our DFT code, with a search for lower electronic states (71 atoms): 644 s on 32 vCPUs (AMD EPYC).", "RPBE single points on 3 structures in our DFT code, with a search for lower electronic states (71 atoms): 561 s on 32 vCPUs (AMD EPYC).", "r²SCAN+rVV10 force constants by finite differences in our DFT code, 3 runs (71 atoms): 4,560 to 6,726 s each on 32 vCPUs (Intel Xeon).", "r²SCAN+rVV10 force constants by finite differences in our DFT code (7 atoms): 226 s on 8 vCPUs (AMD EPYC).", "r²SCAN+rVV10 force constants by finite differences in our DFT code (64 atoms): 442 s on 16 vCPUs (AMD EPYC)."]}